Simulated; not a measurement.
{"property": "capture of carriers at a defect's level", "host": "β-Si₃N₄", "formula": "Si3N4", "space_group": "P6_3/m", "defect": "As on a site of N", "symbol": "As_N", "level": "(+2/+1)", "lies_on": "site 1 of N's 2 kinds (3 Si at a mean 1.73 Å in the crystal)", "series": ["Capture at the levels of As_N in β-Si₃N₄", "Capture at the (+2/+1) level of As_N in β-Si₃N₄, alone and with a neighbouring defect", "Capture at the (+2/+1) level of defects on a site of N in β-Si₃N₄", "Capture at the (+2/+1) level of As on an anion's site, in several hosts"], "method": "Every value is calculated by DFT, and not measured, in our plane-wave PAW DFT code. Each is under its method's name: the screened hybrid HSE06; DD-r²SCAN, which is r²SCAN with a share of 1/ε∞ = 0.248 of unscreened exact exchange; the middle-range hybrid HISS; or plain r²SCAN, whose gap is too narrow. The cell has 168 sites, on r²SCAN's lattice, with one mean-value k-point and smooth cutoffs centred on 480 eV (HSE06 and HISS) and 510 eV (DD-r²SCAN and r²SCAN). Each charge's start came from a search of many sites, shapes and spins in r²SCAN and HSE06. HSE06 relaxed those starts. To find two states that a downhill path joins, one charge's structure is then given the other charge and relaxed. Each method relaxed both states at those spins, and followed each along the line through the minima, with closed shells kept unpolarised. Lower electronic states were searched for at both minima's structures, and not at the other points. The points take a looser SCF tolerance than the default, which moved a test's energy by under 0.2 meV. Where the carrier leaves its orbital on the defect, the difference of the two curves is extended as a straight line. Levels have Kumagai and Oba's correction (Phys. Rev. B 89, 195205), and count from that method's own band edges. The ions beyond the cell are added, as a second vibration that a point charge displaces, to the relaxation energies, Huang–Rhys factors, light, barriers and cross-sections. Cross-sections follow Alkauskas, Yan and Van de Walle (Phys. Rev. B 90, 075202), on each method's anharmonic curves. All take HSE06's electron–phonon coupling with the bands within 26 meV of the edge, uncorrected for the cell's charge, and a point charge's Sommerfeld factor at HSE06's harmonic mean mass. That analysis is by our own code. There is no spin–orbit coupling, dispersion term, vibrational entropy or narrowing of the gap by vibrations.", "lab_check": {"result": "This kind missed most of the marks that were set before it was compared with measurements. Only its levels passed. The figures are HSE06's, mostly for Si, Ge and GaN, and no gate oxide or silicon nitride was checked.", "levels": "Passed in HSE06 and DD-r²SCAN, and missed in the other two. 55 of 57 were found, and missed by 0.13 eV on average (10% of the gap), and by up to 0.67. DD-r²SCAN's missed by 0.13, HISS's by 0.18 and r²SCAN's by 0.28. Differences within a host missed by 0.14 eV, which is 90% of their mean size, though those over 0.2 eV had the right sign in 93% of pairs. The only three in oxides (Ga₂O₃ and ZnO) were all about 0.4 eV too shallow (34 to 71% of their depth). HSE06's gaps of GaN and AlN are 8% too narrow, and the other hybrids' 5 to 16% too wide. Oxides' gaps may be further off.", "relaxation_energies": "Missed. 20 were too large by 0.17 eV on average (53% of the measured mean), as an offset and not a factor, and the other hybrids' were larger still. In GaN about 0.07 eV of that comes from how the measured ones are defined. Changes within a host were good to 28%, and those over 0.1 eV had the right sign in 96% of pairs. Ten phonon energies were 37% too low, largely as they leave out the ions beyond the cell.", "light": "Missed. All 16 energies were too low, by 0.45 eV on average (17%; DD-r²SCAN's missed by 12% and HISS's by 11%) and by up to 1.3 in ZnO, though changes over 0.2 eV within a host all had the right sign. Ten widths in GaN were within 11% on average, but their order was unreliable.", "cross_sections": "Missed badly. 30 of 44 got a value. The 16 that release under three times their relaxation energy were off by a median factor of 10, and by up to 10⁵. The other 14 were off by a median factor of about 6,000, and by up to 10¹⁰ or more, nearly all too low, as were all 7 at attractive centres.", "barriers": "Missed. The cross-sections' own had a value for only 11, which missed by 0.02 eV on average, or as much as their size. Of the 16 classical barriers on the curves, 8 were under 0.1 eV, and the rest were 0.12 to 2.3 eV. So a high barrier or a small cross-section here doesn't show that the real capture is slow."}, "known_error": "A random sample, of 69 levels of 25 defects, was repeated in HSE06 in a cell about twice as large, at one k-point. In gaps over 2 eV the levels moved by 0.3% of the gap on average, the relaxation energies by 1.5% of their mean and the barriers by 5% of theirs. In narrower gaps those were 1.3%, 7% and 27%, the last mostly in a few cases. Cross-sections typically moved under twofold, but at worst by over 10⁵ (in Ge). By the later, fuller set of those repeats, about one in nine distances between the minima, and one in seven Huang–Rhys factors, moved by 10% or more. Searching 26 crossings in all coordinates changed their barriers by about 20% of their mean, and lowered 5 by over 0.1 eV. In a small cell, VASP's HSE06 repeated 172 sums of the two relaxation energies to 0.3% of their mean in the wider gaps, and to 0.5% in the narrower. In one more it ended in another electronic state, and was 55% higher. A barrier that rests on an extended curve is rough. Searching 47 defects again, with three times the random moves, found a state that was over 0.1 eV lower at 5 of their 154 stable charges (3%), all in oxides.", "definitions": "Q is the mass-weighted distance along the straight line from the higher charge's minimum (x = 0) to the lower's (x = 1). A charge's relaxation energy is its energy at the other's structure above its own minimum. Its phonon energy is from the cell's curvature along Q about that minimum, and its Huang–Rhys factor counts the phonons in its relaxation. A barrier on the curves is the least classical energy at which the two states meet, with the carrier at its band's edge. Tunnelling or a crossing off the line can make a real activation energy far lower, and a repulsive centre's field adds to it. Marcus's is (released − λ)²/4λ, for the mean relaxation energy λ, where the two are within twofold. A capture is inverted if it releases more than the final charge's relaxation energy. Light's energies are vertical ones, between the level and that band's edge. They're given where they lie in the gap and both charges keep the carrier on the defect, and don't show that it glows. A width is at half height, for a Gaussian. It takes one vibration along the line for all those in the cell, and so is narrower than they would give wherever soft and stiff ones both take part. A cross-section is for direct capture by many phonons alone, into one final structure, and is the coefficient over √(3kT/m), with the density-of-states mass. It leaves out capture through excited or hydrogen-like states, other vibrations, Auger capture and light, so a real one can be far larger. The carrier is taken to be in its band, though many oxides trap holes by themselves. A host's atom between the sites, with an empty site beside it, has sometimes just swung aside by about 1 Å, with its bonds whole. A small v is a vacancy.", "notes_with_values_in_HSE06_unless_they_name_another_method": ["Some of these results are doubtful; see the notes after them."], "band_gap_eV": {"HSE06": 5.77, "DD-r²SCAN": 6.95, "HISS": 6.62, "r²SCAN": 4.99}, "level_above_valence_band_eV": {"HSE06": 1.69, "DD-r²SCAN": 2.1, "HISS": 2.13, "r²SCAN": 0.98}, "distance_between_the_minima_u½Å": {"HSE06": 4.29, "DD-r²SCAN": 4.38, "HISS": 4.43, "r²SCAN": 4.14}, "longest_move_of_an_atom_Å": {"HSE06": 0.45, "DD-r²SCAN": 0.46, "HISS": 0.46, "r²SCAN": 0.43}, "part_of_each_relaxation_energy_from_ions_beyond_the_cell_eV": 0.21, "states": [{"charge": 2, "net_spin_μB": 0, "structure_in_HSE06": "One As lies 0.46 Å from a 3-fold site of N, with 1 N at 2.02 Å and 3 Si at 2.25 Å.", "relaxation_energy_eV": {"HSE06": 1.26, "DD-r²SCAN": 1.33, "HISS": 1.41, "r²SCAN": 1.08}, "phonon_energy_meV": {"HSE06": 39, "DD-r²SCAN": 39, "HISS": 41, "r²SCAN": 36}, "Huang_Rhys_factor": {"HSE06": 29.0, "DD-r²SCAN": 30.0, "HISS": 31.0, "r²SCAN": 26.0}}, {"charge": 1, "net_spin_μB": 1, "structure_in_HSE06": "One As lies on a 3-fold site of N, with 3 Si at 2.18 Å and 2 N at 2.79 to 2.80 Å.", "relaxation_energy_eV": {"HSE06": 1.83, "DD-r²SCAN": 1.97, "HISS": 2.05, "r²SCAN": 1.77}, "phonon_energy_meV": {"HSE06": 23, "DD-r²SCAN": 24, "HISS": 24, "r²SCAN": 24}, "Huang_Rhys_factor": {"HSE06": 71.0, "DD-r²SCAN": 75.0, "HISS": 77.0, "r²SCAN": 67.0}}], "electron_capture": {"reaction": "As_N(+2) + e⁻ → As_N(+1)", "centre": "attractive", "energy_released_eV": {"HSE06": 4.07, "DD-r²SCAN": 4.85, "HISS": 4.49, "r²SCAN": 4.01}, "barrier_rests_on_an_extended_curve_in": "HSE06, HISS and r²SCAN", "barrier_on_the_curves_eV": {"DD-r²SCAN": "not found, as too few points count"}, "Marcus's_barrier_eV": {"HSE06": 1.04, "DD-r²SCAN": 1.55, "HISS": 1.1, "r²SCAN": 1.17}, "emitted_light_eV": {"HSE06": 2.25, "DD-r²SCAN": 2.88, "HISS": 2.44, "r²SCAN": 2.24}, "its_width_at_0_K_eV": {"HSE06": 0.63, "DD-r²SCAN": 0.65, "HISS": 0.66, "r²SCAN": 0.64}, "absorbed_light_that_frees_the_carrier_eV": {"HSE06": 5.33, "DD-r²SCAN": 6.18, "HISS": 5.9}, "doubts_on_the_cross_section": "With the coupling at As_N(+2) instead, HSE06 gives 8.8e-23 cm². An attractive centre often captures much faster through its hydrogen-like states.", "direct_multiphonon_cross_section_at_300_K_cm²": {"HSE06": 3.4e-21, "HISS": 5.4e-22, "r²SCAN": 6.9e-21}, "its_range_among_the_hybrids_in_decades": 0.8, "in_HSE06": {"coupling_eV_per_u½Å": 0.053, "coupling_taken_at": "As_N(+1)", "Sommerfeld_factor_at_300_K": 29.0, "coefficient_at_300_K_cm³_per_s": 4.7e-14, "cross_section_cm²": {"150 K": 1.7e-21, "450 K": 1.1e-20}, "its_activation_energy_near_300_K_eV": 0.05}}, "hole_capture": {"reaction": "As_N(+1) + h⁺ → As_N(+2)", "centre": "repulsive", "energy_released_eV": {"HSE06": 1.69, "DD-r²SCAN": 2.1, "HISS": 2.13, "r²SCAN": 0.98}, "barrier_on_the_curves_eV": {"DD-r²SCAN": "not found, as the level stops moving", "HISS": "not found, as the level stops moving", "r²SCAN": 0.01}, "Marcus's_barrier_eV": {"HSE06": 0.0, "DD-r²SCAN": 0.03, "HISS": 0.02, "r²SCAN": 0.04}, "emitted_light_eV": {"HSE06": 0.44, "DD-r²SCAN": 0.77, "HISS": 0.72}, "its_width_at_0_K_eV": {"DD-r²SCAN": 0.43, "HISS": 0.44}, "absorbed_light_that_frees_the_carrier_eV": {"HSE06": 3.52, "DD-r²SCAN": 4.07, "HISS": 4.18, "r²SCAN": 2.75}, "doubts_on_the_cross_section": "With the coupling at As_N(+1) instead, HSE06 gives 1.1e-20 cm².", "direct_multiphonon_cross_section_at_300_K_cm²": {"HSE06": 7.1e-19, "r²SCAN": 5.5e-18}, "in_HSE06": {"coupling_eV_per_u½Å": 0.025, "coupling_taken_at": "As_N(+2)", "Sommerfeld_factor_at_300_K": 0.00019, "coefficient_at_300_K_cm³_per_s": 8.2e-12, "cross_section_cm²": {"150 K": 4.3e-20, "450 K": 2.9e-18}, "its_activation_energy_near_300_K_eV": 0.09}}, "agreement_between_methods": {"the_level_lies": {"in the gap's lower half": "HSE06, DD-r²SCAN, HISS and r²SCAN"}, "the_lower_barrier_on_the_curves_is": {"the hole's": "HSE06 and r²SCAN"}, "the_electron's_capture_is": {"inverted": "HSE06, DD-r²SCAN, HISS and r²SCAN"}, "the_hole's_capture_is": {"inverted": "HSE06, DD-r²SCAN and HISS", "not inverted": "r²SCAN"}, "range_of_λ_among_the_hybrids_as_percent_of_its_mean": 12}, "atoms_in_HSE06": {"orbital_that_takes_the_carrier": "By Löwdin's projections at x = 0.5 and one k-point, which can make like atoms differ, it has 58% on As1 (mostly p), 19% on N1 (mostly p) and 6% on N2 (mostly p), and 0% on the half of the atoms that is furthest from the defect.", "bonds_and_near_distances_that_change_most_Å_from_+2_to_+1": ["N1–As1 2.015 → 2.791", "Si6–N1 1.891 → 1.766", "Si4–N1 1.891 → 1.766", "Si5–N1 1.891 → 1.766", "Si3–As1 2.247 → 2.184", "Si2–As1 2.247 → 2.184"], "columns": "atom | place at x = 0, in Å from the defect's middle | move to x = 1, in Å | moments at x = 0 and 1, in μB | Bader charges likewise", "nearest_atoms": ["As1 | 0.00 0.00 0.00 | 0.00 0.00 -0.45 | 0.00 0.53 | -0.87 -1.44", "N1 | 0.00 0.00 2.02 | 0.00 0.00 0.33 | 0.00 0.10 | -2.10 -2.33", "Si1 | -0.21 -2.19 -0.44 | -0.01 0.02 -0.01 | 0.00 0.03 | 3.08 3.08", "Si2 | -1.79 1.28 -0.44 | 0.02 -0.01 -0.01 | 0.00 0.03 | 3.08 3.08", "Si3 | 2.00 0.91 -0.44 | -0.01 -0.01 -0.01 | 0.00 0.03 | 3.08 3.08", "Si4 | -0.20 -1.84 2.41 | 0.00 0.09 0.03 | 0.00 0.01 | 3.16 3.18", "Si5 | -1.49 1.10 2.41 | 0.07 -0.04 0.03 | 0.00 0.01 | 3.16 3.18", "Si6 | 1.69 0.74 2.41 | -0.07 -0.04 0.03 | 0.00 0.01 | 3.16 3.18", "N2 | 0.00 0.00 -3.16 | 0.00 0.00 -0.09 | 0.00 0.10 | -2.36 -2.33"]}, "curves_in_HSE06": {"columns": "x | Q in u½Å | the cell's energy in eV above its own minimum, of As_N(+2) | of As_N(+1). Brackets mark a point that the curve leaves out, as one charge's electrons are changing their state there or before it, and a dash one that wasn't obtained.", "points": ["-0.61 | -2.60 | 2.682 | –", "-0.49 | -2.11 | 1.462 | (4.557)", "-0.36 | -1.53 | 0.628 | 3.452", "-0.27 | -1.15 | 0.316 | 2.898", "0.00 | 0.00 | 0.000 | 1.619", "0.25 | 1.07 | 0.142 | 0.824", "0.50 | 2.15 | 0.430 | 0.334", "0.75 | 3.22 | 0.745 | 0.078", "1.00 | 4.29 | 1.049 | 0.000", "1.33 | 5.72 | 1.446 | 0.126", "1.72 | 7.40 | 1.996 | 0.606", "2.09 | 8.99 | 2.713 | 1.417", "2.46 | 10.57 | 3.719 | 2.619"]}, "host_crystal": {"primitive_cell_Å": ["0.0000 0.0000 -2.9061", "3.8027 -6.5865 0.0000", "-7.6055 0.0000 0.0000"], "supercell_matrix": [[0, 2, 1], [0, 1, -1], [-4, -1, 0]], "nearest_image_Å": 13.2, "means_over_directions_in_r²SCAN": {"optical_permittivity": 4.02, "static_permittivity": 7.75, "mean_longitudinal_optical_phonon_meV": 130}, "masses_of_one_band_and_valley_in_HSE06": {"electron": {"density_of_states": 0.71, "harmonic_mean": 0.47}, "hole": {"density_of_states": 1.0, "harmonic_mean": 0.96}}}, "notes_on_the_results": {"notes_with_values_in_HSE06_unless_they_name_another_method": ["As_N(+1) is never the lowest charge (a negative U), by at least 0.05 eV: +2 and 0 are equal at 1.65 eV from the valence band's edge, though their lowest states and its own aren't all on one kind of site.", "In DD-r²SCAN and HISS the level stops moving along the line before it reaches the valence band. An excited state, which an extended curve may follow, or other motions could still take it there, so this doesn't show that holes are captured slowly."]}, "run_times": ["HSE06 relaxation and search for lower electronic states in our DFT code, 2 runs (168 atoms): 19 to 23 s each on one H200.", "HSE06 relaxation and search for lower electronic states in our DFT code (168 atoms): 22 s on one H100.", "HSE06 in our DFT code: both charges' relaxations, the points of both curves, and the searches for lower electronic states (168 atoms): 133 s on one H100.", "HSE06 relaxation of the perfect supercell, and band edges in the primitive cell, in our DFT code (168 atoms): 27 s on one H200.", "HSE06 electron–phonon couplings with the band edges in our DFT code (168 atoms): 88 s on one H200.", "DD-r²SCAN in our DFT code: both charges' relaxations, the points of both curves, and the searches for lower electronic states (168 atoms): 171 s on one H200.", "DD-r²SCAN relaxation of the perfect supercell, and band edges in the primitive cell, in our DFT code (168 atoms): 17 s on one H200.", "HISS in our DFT code: both charges' relaxations, the points of both curves, and the searches for lower electronic states (168 atoms): 194 s on one H200.", "HISS relaxation of the perfect supercell, and band edges in the primitive cell, in our DFT code (168 atoms): 37 s on one H200.", "r²SCAN in our DFT code: both charges' relaxations, the points of both curves, and the searches for lower electronic states (168 atoms): 338 s on 32 vCPUs (AMD EPYC).", "r²SCAN relaxation of the perfect supercell, and band edges in the primitive cell, in our DFT code (168 atoms): 12 s on 32 vCPUs (AMD EPYC)."]}